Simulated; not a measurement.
{"material": "amorphous Ge₀.₉Ga₀.₁O₁.₉₅ on 4H-SiC", "family": "amorphous insulators on GaN and silicon carbide", "design": {"channel": "4H-SiC", "host": "Ge", "guest": "Ga", "share": 0.1, "nitrogen": 0}, "what": "one periodic stack of amorphous Ge₀.₉Ga₀.₁O₁.₉₅ and 4H-SiC(0001), with two interfaces", "formula": "Ga4C120Ge33H24O84Si120", "method": "Quenched from the melt with the learned potential PET-MAD, and partly relaxed in r²SCAN with the channel's inner planes held. The barriers use this stack's line-up, HSE06 edges for the channel, and dielectric-dependent PBE0 edges for the vibrating glass. The channel is two mirrored halves, whose backs are capped with hydrogen and face each other across a gap.", "check_against_measurements": {"summary": "Barriers for holes were compared with 18 photoemission values from three groups, mostly of simple oxides on GaN. A change of insulator within one group's values was 0.63 eV off, against 1.03 eV for predicting no change, but among the metal oxides alone it was hardly better than predicting no change. Barriers for electrons failed the same check (1.6 eV off, no better than no change), and oxynitrides, the interface's own dipole and the other properties are unchecked.", "properties": {"barrier for holes": {"bar": "missed, with an error in a change of 0.63 eV, where 0.5 was allowed and predicting no change gives 1.03", "least_change_taken_as_resolved": "0.65 eV"}}, "failed": {"barrier for electrons": "an error in a change of 1.63 eV, against a bar of 0.50 and 1.60 for predicting no change"}}, "known_limit": "Against 12 measured cases on GaN and SiC, ten of this method's conduction edges were within about 0.8 eV, as often high as low. MgO's was about 3 eV too low, and that of an oxide of Al and Ti 1.5 eV too high. So a change in the barrier for electrons between insulators was no better than predicting none.", "caveats": ["By our own rule, a cell is partly crystallised if its cations' strongest Bragg peak is over half a perfect crystal's. Glassy ones have 0.15 to 0.4 of it, and some lie between.", "The hybrid's gaps of these glasses can miss those of real films by about 2 eV either way. Silica's is 9.9 eV against a measured 8.9 (Afanas'ev and Stesmans, 2000), and MgO's barriers on GaN are 2.3 eV for holes and 0.1 for electrons, against a measured 1.2 and 2.8 (Supardan and colleagues, 2019)."], "quench_ps": 14.1, "partly_crystallised": false, "strongest_bragg_peak_of_the_cations": 0.25, "barriers_ev": {"electrons": -0.724, "holes": 4.213}, "r2scan_gap_at_one_k_point_ev": 1.488, "largest_force_left_ev_angstrom": 0.049, "structure_from_learned_potential": {"lattice_angstrom": [[9.228, 5.328, 0.0], [-9.228, 5.328, 0.0], [0.0, 0.0, 47.839]], "sites_fractional": [["Si", 0.0014, 0.5054, 0.5704], ["Si", 0.1653, 0.8394, 0.5737], ["Si", 0.9943, 0.9991, 0.5728], ["Si", 0.1644, 0.3423, 0.5732], ["Si", 0.3305, 0.6672, 0.5723], ["Si", 0.3306, 0.1693, 0.5728], ["Si", 0.4969, 0.5022, 0.572], ["Si", 0.6604, 0.8294, 0.5743], ["Si", 0.4983, 0.0043, 0.5738], ["Si", 0.6622, 0.333, 0.5732], ["Si", 0.8313, 0.6646, 0.5736], ["Si", 0.8392, 0.1741, 0.5733], ["C", 0.1678, 0.6736, 0.5593], ["C", 0.3327, 0.0035, 0.5596], ["C", 0.1629, 0.1695, 0.561], ["C", 0.3317, 0.5024, 0.5585], ["C", 0.4985, 0.8367, 0.5605], ["C", 0.4978, 0.3349, 0.5595], ["C", 0.6671, 0.6681, 0.5598], ["C", 0.8281, 0.0003, 0.5608], ["C", 0.6679, 0.1689, 0.5606], ["C", 0.8293, 0.4993, 0.5598], ["C", 0.9964, 0.8336, 0.5599], ["C", 0.9994, 0.3376, 0.5581], ["Si", 0.1675, 0.6684, 0.5202], ["Si", 0.3332, 0.0003, 0.5205], ["Si", 0.1662, 0.1672, 0.5209], ["Si", 0.3328, 0.5001, 0.5199], ["Si", 0.4999, 0.8342, 0.5207], ["Si", 0.4996, 0.3336, 0.5203], ["Si", 0.6672, 0.6673, 0.5205], ["Si", 0.8318, 0.9997, 0.5208], ["Si", 0.667, 0.167, 0.5207], ["Si", 0.8319, 0.4996, 0.5203], ["Si", 0.9992, 0.8331, 0.5205], ["Si", 1.0, 0.3338, 0.5197], ["C", 0.1667, 0.5, 0.5072], ["C", 0.3333, 0.8333, 0.5072], ["C", 0.1667, 1.0, 0.5072], ["C", 0.3333, 0.3333, 0.5072], ["C", 0.5, 0.6667, 0.5072], ["C", 0.5, 0.1667, 0.5072], ["C", 0.6667, 0.5, 0.5072], ["C", 0.8333, 0.8333, 0.5072], ["C", 0.6667, 1.0, 0.5072], ["C", 0.8333, 0.3333, 0.5072], ["C", 0.0, 0.6667, 0.5072], ["C", 0.0, 0.1667, 0.5072], ["Si", 0.1667, 0.5, 0.4676], ["Si", 0.3333, 0.8333, 0.4676], ["Si", 0.1667, 1.0, 0.4676], ["Si", 0.3333, 0.3333, 0.4676], ["Si", 0.5, 0.6667, 0.4676], ["Si", 0.5, 0.1667, 0.4676], ["Si", 0.6667, 0.5, 0.4676], ["Si", 0.8333, 0.8333, 0.4676], ["Si", 0.6667, 1.0, 0.4676], ["Si", 0.8333, 0.3333, 0.4676], ["Si", 0.0, 0.6667, 0.4676], ["Si", 0.0, 0.1667, 0.4676], ["C", 0.1667, 0.6667, 0.4544], ["C", 0.3333, 0.0, 0.4544], ["C", 0.1667, 0.1667, 0.4544], ["C", 0.3333, 0.5, 0.4544], ["C", 0.5, 0.8333, 0.4544], ["C", 0.5, 0.3333, 0.4544], ["C", 0.6667, 0.6667, 0.4544], ["C", 0.8333, 0.0, 0.4544], ["C", 0.6667, 0.1667, 0.4544], ["C", 0.8333, 0.5, 0.4544], ["C", 0.0, 0.8333, 0.4544], ["C", 0.0, 0.3333, 0.4544], ["Si", 0.1667, 0.6667, 0.4149], ["Si", 0.3333, 0.0, 0.4149], ["Si", 0.1667, 0.1667, 0.4149], ["Si", 0.3333, 0.5, 0.4149], ["Si", 0.5, 0.8333, 0.4149], ["Si", 0.5, 0.3333, 0.4149], ["Si", 0.6667, 0.6667, 0.4149], ["Si", 0.8333, 0.0, 0.4149], ["Si", 0.6667, 0.1667, 0.4149], ["Si", 0.8333, 0.5, 0.4149], ["Si", 0.0, 0.8333, 0.4149], ["Si", 0.0, 0.3333, 0.4149], ["C", 1.0, 0.5, 0.4019], ["C", 0.1667, 0.8333, 0.4019], ["C", 0.0, 0.0, 0.4019], ["C", 0.1667, 0.3333, 0.4019], ["C", 0.3333, 0.6667, 0.4019], ["C", 0.3333, 0.1667, 0.4019], ["C", 0.5, 0.5, 0.4019], ["C", 0.6667, 0.8333, 0.4019], ["C", 0.5, 1.0, 0.4019], ["C", 0.6667, 0.3333, 0.4019], ["C", 0.8333, 0.6667, 0.4019], ["C", 0.8333, 0.1667, 0.4019], ["Si", 1.0, 0.5, 0.3623], ["Si", 0.1667, 0.8333, 0.3623], ["Si", 0.0, 0.0, 0.3623], ["Si", 0.1667, 0.3333, 0.3623], ["Si", 0.3333, 0.6667, 0.3623], ["Si", 0.3333, 0.1667, 0.3623], ["Si", 0.5, 0.5, 0.3623], ["Si", 0.6667, 0.8333, 0.3623], ["Si", 0.5, 1.0, 0.3623], ["Si", 0.6667, 0.3333, 0.3623], ["Si", 0.8333, 0.6667, 0.3623], ["Si", 0.8333, 0.1667, 0.3623], ["C", 0.1667, 0.6667, 0.3491], ["C", 0.3333, 0.0, 0.3491], ["C", 0.1667, 0.1667, 0.3491], ["C", 0.3333, 0.5, 0.3491], ["C", 0.5, 0.8333, 0.3491], ["C", 0.5, 0.3333, 0.3491], ["C", 0.6667, 0.6667, 0.3491], ["C", 0.8333, 0.0, 0.3491], ["C", 0.6667, 0.1667, 0.3491], ["C", 0.8333, 0.5, 0.3491], ["C", 0.0, 0.8333, 0.3491], ["C", 0.0, 0.3333, 0.3491], ["H", 0.1667, 0.6667, 0.3268], ["H", 0.3333, 0.0, 0.3268], ["H", 0.1667, 0.1667, 0.3268], ["H", 0.3333, 0.5, 0.3268], ["H", 0.5, 0.8333, 0.3268], ["H", 0.5, 0.3333, 0.3268], ["H", 0.6667, 0.6667, 0.3268], ["H", 0.8333, 0.0, 0.3268], ["H", 0.6667, 0.1667, 0.3268], ["H", 0.8333, 0.5, 0.3268], ["H", 0.0, 0.8333, 0.3268], ["H", 0.0, 0.3333, 0.3268], ["Si", 0.0005, 0.5032, 0.9988], ["Si", 0.1684, 0.8378, 0.9995], ["Si", 0.0014, 0.0049, 0.0015], ["Si", 0.1697, 0.3376, 0.9993], ["Si", 0.3464, 0.6771, 0.9974], ["Si", 0.3329, 0.171, 0.9992], ["Si", 0.5061, 0.5045, 0.001], ["Si", 0.6717, 0.8382, 0.0017], ["Si", 0.5042, 0.0072, 0.0009], ["Si", 0.6734, 0.341, 0.0003], ["Si", 0.8369, 0.6711, 0.0014], ["Si", 0.8271, 0.1676, 0.998], ["C", 0.1725, 0.6704, 0.0108], ["C", 0.3338, 0.0042, 0.0126], ["C", 0.1686, 0.1716, 0.0135], ["C", 0.3371, 0.5058, 0.0121], ["C", 0.5042, 0.8391, 0.0137], ["C", 0.5021, 0.3351, 0.0129], ["C", 0.6707, 0.6701, 0.0143], ["C", 0.836, 0.0064, 0.0134], ["C", 0.6686, 0.173, 0.0139], ["C", 0.8379, 0.5058, 0.0139], ["C", 0.0027, 0.8375, 0.0141], ["C", 0.0, 0.335, 0.0114], ["Si", 0.1681, 0.6672, 0.0515], ["Si", 0.3331, 0.0008, 0.0523], ["Si", 0.1672, 0.1678, 0.0527], ["Si", 0.3337, 0.5015, 0.052], ["Si", 0.5002, 0.8338, 0.0527], ["Si", 0.5002, 0.333, 0.0524], ["Si", 0.6674, 0.667, 0.0531], ["Si", 0.8338, 0.0018, 0.0526], ["Si", 0.6673, 0.1678, 0.0527], ["Si", 0.8342, 0.5008, 0.0528], ["Si", 0.0005, 0.8338, 0.053], ["Si", 0.9996, 0.3333, 0.0516], ["C", 0.1667, 0.5, 0.0657], ["C", 0.3333, 0.8333, 0.0657], ["C", 0.1667, 1.0, 0.0657], ["C", 0.3333, 0.3333, 0.0657], ["C", 0.5, 0.6667, 0.0657], ["C", 0.5, 0.1667, 0.0657], ["C", 0.6667, 0.5, 0.0657], ["C", 0.8333, 0.8333, 0.0657], ["C", 0.6667, 1.0, 0.0657], ["C", 0.8333, 0.3333, 0.0657], ["C", 0.0, 0.6667, 0.0657], ["C", 0.0, 0.1667, 0.0657], ["Si", 0.1667, 0.5, 0.1053], ["Si", 0.3333, 0.8333, 0.1053], ["Si", 0.1667, 1.0, 0.1053], ["Si", 0.3333, 0.3333, 0.1053], ["Si", 0.5, 0.6667, 0.1053], ["Si", 0.5, 0.1667, 0.1053], ["Si", 0.6667, 0.5, 0.1053], ["Si", 0.8333, 0.8333, 0.1053], ["Si", 0.6667, 1.0, 0.1053], ["Si", 0.8333, 0.3333, 0.1053], ["Si", 0.0, 0.6667, 0.1053], ["Si", 0.0, 0.1667, 0.1053], ["C", 0.1667, 0.6667, 0.1184], ["C", 0.3333, 0.0, 0.1184], ["C", 0.1667, 0.1667, 0.1184], ["C", 0.3333, 0.5, 0.1184], ["C", 0.5, 0.8333, 0.1184], ["C", 0.5, 0.3333, 0.1184], ["C", 0.6667, 0.6667, 0.1184], ["C", 0.8333, 0.0, 0.1184], ["C", 0.6667, 0.1667, 0.1184], ["C", 0.8333, 0.5, 0.1184], ["C", 0.0, 0.8333, 0.1184], ["C", 0.0, 0.3333, 0.1184], ["Si", 0.1667, 0.6667, 0.1579], ["Si", 0.3333, 0.0, 0.1579], ["Si", 0.1667, 0.1667, 0.1579], ["Si", 0.3333, 0.5, 0.1579], ["Si", 0.5, 0.8333, 0.1579], ["Si", 0.5, 0.3333, 0.1579], ["Si", 0.6667, 0.6667, 0.1579], ["Si", 0.8333, 0.0, 0.1579], ["Si", 0.6667, 0.1667, 0.1579], ["Si", 0.8333, 0.5, 0.1579], ["Si", 0.0, 0.8333, 0.1579], ["Si", 0.0, 0.3333, 0.1579], ["C", 1.0, 0.5, 0.1709], ["C", 0.1667, 0.8333, 0.1709], ["C", 0.0, 0.0, 0.1709], ["C", 0.1667, 0.3333, 0.1709], ["C", 0.3333, 0.6667, 0.1709], ["C", 0.3333, 0.1667, 0.1709], ["C", 0.5, 0.5, 0.1709], ["C", 0.6667, 0.8333, 0.1709], ["C", 0.5, 1.0, 0.1709], ["C", 0.6667, 0.3333, 0.1709], ["C", 0.8333, 0.6667, 0.1709], ["C", 0.8333, 0.1667, 0.1709], ["Si", 1.0, 0.5, 0.2105], ["Si", 0.1667, 0.8333, 0.2105], ["Si", 0.0, 0.0, 0.2105], ["Si", 0.1667, 0.3333, 0.2105], ["Si", 0.3333, 0.6667, 0.2105], ["Si", 0.3333, 0.1667, 0.2105], ["Si", 0.5, 0.5, 0.2105], ["Si", 0.6667, 0.8333, 0.2105], ["Si", 0.5, 1.0, 0.2105], ["Si", 0.6667, 0.3333, 0.2105], ["Si", 0.8333, 0.6667, 0.2105], ["Si", 0.8333, 0.1667, 0.2105], ["C", 0.1667, 0.6667, 0.2237], ["C", 0.3333, 0.0, 0.2237], ["C", 0.1667, 0.1667, 0.2237], ["C", 0.3333, 0.5, 0.2237], ["C", 0.5, 0.8333, 0.2237], ["C", 0.5, 0.3333, 0.2237], ["C", 0.6667, 0.6667, 0.2237], ["C", 0.8333, 0.0, 0.2237], ["C", 0.6667, 0.1667, 0.2237], ["C", 0.8333, 0.5, 0.2237], ["C", 0.0, 0.8333, 0.2237], ["C", 0.0, 0.3333, 0.2237], ["H", 0.1667, 0.6667, 0.2461], ["H", 0.3333, 0.0, 0.2461], ["H", 0.1667, 0.1667, 0.2461], ["H", 0.3333, 0.5, 0.2461], ["H", 0.5, 0.8333, 0.2461], ["H", 0.5, 0.3333, 0.2461], ["H", 0.6667, 0.6667, 0.2461], ["H", 0.8333, 0.0, 0.2461], ["H", 0.6667, 0.1667, 0.2461], ["H", 0.8333, 0.5, 0.2461], ["H", 0.0, 0.8333, 0.2461], ["H", 0.0, 0.3333, 0.2461], ["O", 0.518, 0.5084, 0.9675], ["Ge", 0.5465, 0.7983, 0.9433], ["O", 0.4545, 0.5542, 0.6563], ["O", 0.8954, 0.3924, 0.7598], ["O", 0.4919, 0.5114, 0.6055], ["O", 0.3362, 0.2573, 0.8662], ["O", 0.2341, 0.7346, 0.8276], ["O", 0.6812, 0.8351, 0.9681], ["O", 0.5125, 0.3172, 0.8163], ["O", 0.0791, 0.9009, 0.8219], ["O", 0.6421, 0.163, 0.7963], ["O", 0.6872, 0.4833, 0.9202], ["Ge", 0.012, 0.9784, 0.6921], ["Ge", 0.8449, 0.4602, 0.9412], ["O", 0.5668, 0.6808, 0.9198], ["O", 0.129, 0.1702, 0.9161], ["O", 0.1511, 0.8291, 0.875], ["O", 0.9715, 0.5906, 0.915], ["Ga", 0.9249, 0.081, 0.6352], ["Ge", 0.2432, 0.3684, 0.7364], ["O", 0.3619, 0.0858, 0.7755], ["Ge", 0.9309, 0.1998, 0.7249], ["O", 0.645, 0.3227, 0.6078], ["Ge", 0.4256, 0.1933, 0.7448], ["O", 0.5063, 0.0092, 0.9674], ["O", 0.7492, 0.1128, 0.7433], ["Ge", 0.2108, 0.8776, 0.8402], ["Ge", 0.1184, 0.3118, 0.8263], ["Ga", 0.2872, 0.7306, 0.6673], ["O", 0.0684, 0.2382, 0.749], ["Ge", 0.1175, 0.4037, 0.6807], ["O", 0.2983, 0.3822, 0.8162], ["Ge", 0.4258, 0.3792, 0.8386], ["O", 0.1983, 0.0841, 0.6981], ["O", 0.3339, 0.6601, 0.6063], ["O", 0.6228, 0.5785, 0.7089], ["O", 0.2856, 0.6489, 0.7014], ["O", 0.98, 0.8565, 0.917], ["O", 0.9772, 0.9839, 0.6071], ["Ge", 0.0134, 0.3817, 0.626], ["O", 0.8499, 0.6806, 0.9664], ["O", 0.9773, 0.701, 0.6547], ["O", 0.4676, 0.7962, 0.6498], ["O", 0.0355, 0.0297, 0.8686], ["Ga", 0.6275, 0.2983, 0.9021], ["O", 0.8715, 0.3914, 0.6463], ["O", 0.6135, 0.9532, 0.923], ["O", 0.9087, 0.0572, 0.7038], ["O", 0.4634, 0.1716, 0.6592], ["O", 0.1604, 0.5384, 0.6551], ["Ge", 0.5532, 0.5216, 0.932], ["Ge", 0.9819, 0.9824, 0.8342], ["O", 0.7978, 0.1562, 0.9646], ["Ge", 0.3368, 0.054, 0.6844], ["O", 0.2572, 0.8809, 0.6717], ["O", 0.1109, 0.3194, 0.8632], ["Ge", 0.4688, 0.143, 0.8059], ["Ge", 0.6415, 0.1137, 0.941], ["O", 0.9389, 0.8164, 0.7105], ["O", 0.1611, 0.8536, 0.6072], ["O", 0.3676, 0.3182, 0.7459], ["Ge", 0.8474, 0.5393, 0.6397], ["Ge", 0.7162, 0.6783, 0.8435], ["O", 0.0091, 0.5157, 0.6041], ["Ge", 0.075, 0.5756, 0.8192], ["O", 0.692, 0.357, 0.9664], ["Ge", 0.4879, 0.171, 0.6233], ["O", 0.8428, 0.659, 0.6083], ["Ge", 0.773, 0.7117, 0.7275], ["Ge", 0.7206, 0.2474, 0.7643], ["O", 0.0045, 0.9782, 0.6557], ["Ge", 0.6174, 0.5923, 0.672], ["Ge", 0.9982, 0.8445, 0.9525], ["O", 0.7138, 0.8243, 0.7441], ["O", 0.9718, 0.3542, 0.7052], ["O", 0.8776, 0.1961, 0.6071], ["O", 0.0704, 0.42, 0.8075], ["O", 0.3832, 0.0277, 0.8344], ["O", 0.3205, 0.1757, 0.9649], ["O", 0.822, 0.6229, 0.7522], ["O", 0.7879, 0.2987, 0.9208], ["O", 0.4973, 0.0232, 0.6082], ["O", 0.1518, 0.8422, 0.9652], ["Ge", 0.9584, 0.5836, 0.76], ["O", 0.5337, 0.5628, 0.8513], ["O", 0.2372, 0.3678, 0.6996], ["Ge", 0.4758, 0.6513, 0.6239], ["O", 0.1777, 0.3363, 0.965], ["O", 0.1262, 0.6847, 0.7434], ["O", 0.0374, 0.2692, 0.6533], ["O", 0.4312, 0.0927, 0.7164], ["O", 0.3398, 0.1728, 0.6071], ["O", 0.7575, 0.5669, 0.823], ["Ge", 0.8008, 0.4902, 0.8516], ["Ge", 0.2864, 0.6803, 0.7366], ["O", 0.155, 0.363, 0.6065], ["O", 0.3803, 0.6972, 0.9632], ["O", 0.7905, 0.8581, 0.8347], ["O", 0.002, 0.9971, 0.9671], ["O", 0.9882, 0.5026, 0.9649], ["O", 0.9723, 0.5145, 0.8505], ["O", 0.6401, 0.8048, 0.6084], ["O", 0.2882, 0.5326, 0.7528], ["O", 0.8307, 0.6577, 0.8717], ["O", 0.7198, 0.7845, 0.669], ["Ga", 0.0144, 0.8435, 0.629], ["O", 0.9924, 0.6295, 0.795], ["Ge", 0.6163, 0.9079, 0.7338], ["Ge", 0.2546, 0.2621, 0.9429], ["Ge", 0.9925, 0.7338, 0.8948], ["O", 0.7575, 0.0494, 0.6514], ["O", 0.0072, 0.1316, 0.8147], ["O", 0.5827, 0.9243, 0.6994], ["O", 0.5121, 0.1405, 0.921], ["Ge", 0.1625, 0.2047, 0.8806], ["O", 0.6137, 0.3069, 0.7492], ["Ge", 0.6378, 0.8928, 0.6667], ["O", 0.3913, 0.3778, 0.9196], ["O", 0.4464, 0.8373, 0.7499], ["O", 0.6815, 0.4889, 0.6566], ["O", 0.6588, 0.338, 0.8652]]}, "structure_after_r2scan": {"lattice_angstrom": [[9.228, 5.328, 0.0], [-9.228, 5.328, 0.0], [0.0, 0.0, 47.839]], "sites_fractional": [["Si", 0.9973, 0.4993, 0.571], ["Si", 0.1667, 0.8354, 0.5733], ["Si", 0.9953, 0.9945, 0.5724], ["Si", 0.1646, 0.3382, 0.5727], ["Si", 0.3319, 0.6629, 0.5732], ["Si", 0.3322, 0.1656, 0.573], ["Si", 0.4979, 0.4978, 0.5715], ["Si", 0.6616, 0.825, 0.5741], ["Si", 0.4987, 0.9992, 0.5733], ["Si", 0.6629, 0.3285, 0.5727], ["Si", 0.8318, 0.6619, 0.5729], ["Si", 0.8372, 0.1659, 0.5726], ["C", 0.1665, 0.6667, 0.5604], ["C", 0.3333, 0.9999, 0.5595], ["C", 0.1639, 0.1664, 0.5614], ["C", 0.332, 0.4988, 0.5588], ["C", 0.4985, 0.832, 0.5607], ["C", 0.4985, 0.3311, 0.5595], ["C", 0.6671, 0.6644, 0.5595], ["C", 0.8287, 0.9952, 0.5605], ["C", 0.668, 0.1645, 0.5603], ["C", 0.8289, 0.4958, 0.5596], ["C", 0.9979, 0.8303, 0.5595], ["C", 0.9981, 0.3332, 0.5585], ["Si", 0.1672, 0.667, 0.5205], ["Si", 0.3333, 0.9998, 0.5203], ["Si", 0.1665, 0.1668, 0.5208], ["Si", 0.3328, 0.4997, 0.52], ["Si", 0.4998, 0.8332, 0.5207], ["Si", 0.4998, 0.3329, 0.5202], ["Si", 0.6672, 0.6667, 0.5203], ["Si", 0.8317, 0.9985, 0.5205], ["Si", 0.6671, 0.1662, 0.5205], ["Si", 0.8319, 0.4989, 0.5201], ["Si", 0.9994, 0.8327, 0.5203], ["Si", 0.9996, 0.3333, 0.5197], ["C", 0.1667, 0.5, 0.5072], ["C", 0.3333, 0.8333, 0.5072], ["C", 0.1667, 1.0, 0.5072], ["C", 0.3333, 0.3333, 0.5072], ["C", 0.5, 0.6667, 0.5072], ["C", 0.5, 0.1667, 0.5072], ["C", 0.6667, 0.5, 0.5072], ["C", 0.8333, 0.8333, 0.5072], ["C", 0.6667, 1.0, 0.5072], ["C", 0.8333, 0.3333, 0.5072], ["C", 0.0, 0.6667, 0.5072], ["C", 0.0, 0.1667, 0.5072], ["Si", 0.1667, 0.5, 0.4676], ["Si", 0.3333, 0.8333, 0.4676], ["Si", 0.1667, 1.0, 0.4676], ["Si", 0.3333, 0.3333, 0.4676], ["Si", 0.5, 0.6667, 0.4676], ["Si", 0.5, 0.1667, 0.4676], ["Si", 0.6667, 0.5, 0.4676], ["Si", 0.8333, 0.8333, 0.4676], ["Si", 0.6667, 1.0, 0.4676], ["Si", 0.8333, 0.3333, 0.4676], ["Si", 0.0, 0.6667, 0.4676], ["Si", 0.0, 0.1667, 0.4676], ["C", 0.1667, 0.6667, 0.4544], ["C", 0.3333, 0.0, 0.4544], ["C", 0.1667, 0.1667, 0.4544], ["C", 0.3333, 0.5, 0.4544], ["C", 0.5, 0.8333, 0.4544], ["C", 0.5, 0.3333, 0.4544], ["C", 0.6667, 0.6667, 0.4544], ["C", 0.8333, 0.0, 0.4544], ["C", 0.6667, 0.1667, 0.4544], ["C", 0.8333, 0.5, 0.4544], ["C", 0.0, 0.8333, 0.4544], ["C", 0.0, 0.3333, 0.4544], ["Si", 0.1667, 0.6667, 0.4149], ["Si", 0.3333, 0.0, 0.4149], ["Si", 0.1667, 0.1667, 0.4149], ["Si", 0.3333, 0.5, 0.4149], ["Si", 0.5, 0.8333, 0.4149], ["Si", 0.5, 0.3333, 0.4149], ["Si", 0.6667, 0.6667, 0.4149], ["Si", 0.8333, 0.0, 0.4149], ["Si", 0.6667, 0.1667, 0.4149], ["Si", 0.8333, 0.5, 0.4149], ["Si", 0.0, 0.8333, 0.4149], ["Si", 0.0, 0.3333, 0.4149], ["C", 1.0, 0.5, 0.4019], ["C", 0.1667, 0.8333, 0.4019], ["C", 0.0, 0.0, 0.4019], ["C", 0.1667, 0.3333, 0.4019], ["C", 0.3333, 0.6667, 0.4019], ["C", 0.3333, 0.1667, 0.4019], ["C", 0.5, 0.5, 0.4019], ["C", 0.6667, 0.8333, 0.4019], ["C", 0.5, 1.0, 0.4019], ["C", 0.6667, 0.3333, 0.4019], ["C", 0.8333, 0.6667, 0.4019], ["C", 0.8333, 0.1667, 0.4019], ["Si", 1.0, 0.5, 0.3623], ["Si", 0.1667, 0.8333, 0.3623], ["Si", 0.0, 0.0, 0.3623], ["Si", 0.1667, 0.3333, 0.3623], ["Si", 0.3333, 0.6667, 0.3623], ["Si", 0.3333, 0.1667, 0.3623], ["Si", 0.5, 0.5, 0.3623], ["Si", 0.6667, 0.8333, 0.3623], ["Si", 0.5, 1.0, 0.3623], ["Si", 0.6667, 0.3333, 0.3623], ["Si", 0.8333, 0.6667, 0.3623], ["Si", 0.8333, 0.1667, 0.3623], ["C", 0.1667, 0.6667, 0.3491], ["C", 0.3333, 0.0, 0.3491], ["C", 0.1667, 0.1667, 0.3491], ["C", 0.3333, 0.5, 0.3491], ["C", 0.5, 0.8333, 0.3491], ["C", 0.5, 0.3333, 0.3491], ["C", 0.6667, 0.6667, 0.3491], ["C", 0.8333, 0.0, 0.3491], ["C", 0.6667, 0.1667, 0.3491], ["C", 0.8333, 0.5, 0.3491], ["C", 0.0, 0.8333, 0.3491], ["C", 0.0, 0.3333, 0.3491], ["H", 0.1667, 0.6667, 0.3268], ["H", 0.3333, 0.0, 0.3268], ["H", 0.1667, 0.1667, 0.3268], ["H", 0.3333, 0.5, 0.3268], ["H", 0.5, 0.8333, 0.3268], ["H", 0.5, 0.3333, 0.3268], ["H", 0.6667, 0.6667, 0.3268], ["H", 0.8333, 0.0, 0.3268], ["H", 0.6667, 0.1667, 0.3268], ["H", 0.8333, 0.5, 0.3268], ["H", 0.0, 0.8333, 0.3268], ["H", 0.0, 0.3333, 0.3268], ["Si", 0.001, 0.4997, 1.0], ["Si", 0.1674, 0.8349, 0.9998], ["Si", 0.0002, 0.0019, 0.0013], ["Si", 0.1657, 0.3326, 0.9998], ["Si", 0.343, 0.6738, 0.9979], ["Si", 0.3329, 0.1685, 0.0001], ["Si", 0.5033, 0.5015, 0.0004], ["Si", 0.6691, 0.8347, 0.0013], ["Si", 0.5017, 0.0038, 0.0012], ["Si", 0.6723, 0.3392, 0.0002], ["Si", 0.835, 0.6683, 0.0013], ["Si", 0.8246, 0.1644, 0.9981], ["C", 0.171, 0.6681, 0.0113], ["C", 0.3326, 0.0013, 0.0128], ["C", 0.1671, 0.1682, 0.0136], ["C", 0.3344, 0.5021, 0.0118], ["C", 0.5028, 0.8365, 0.0137], ["C", 0.502, 0.3342, 0.0127], ["C", 0.6682, 0.6671, 0.0137], ["C", 0.8344, 0.0033, 0.0129], ["C", 0.6666, 0.1708, 0.0138], ["C", 0.8371, 0.5035, 0.0137], ["C", 0.0013, 0.835, 0.0139], ["C", 0.9978, 0.3311, 0.0119], ["Si", 0.168, 0.6669, 0.0519], ["Si", 0.3329, 0.0002, 0.0525], ["Si", 0.1666, 0.1669, 0.0528], ["Si", 0.3333, 0.5007, 0.052], ["Si", 0.5001, 0.8334, 0.0527], ["Si", 0.5004, 0.333, 0.0524], ["Si", 0.6668, 0.6664, 0.0529], ["Si", 0.8335, 0.0012, 0.0525], ["Si", 0.6669, 0.1676, 0.0527], ["Si", 0.8339, 0.5004, 0.0529], ["Si", 0.0002, 0.8335, 0.053], ["Si", 0.9991, 0.3322, 0.052], ["C", 0.1667, 0.5, 0.0657], ["C", 0.3333, 0.8333, 0.0657], ["C", 0.1667, 1.0, 0.0657], ["C", 0.3333, 0.3333, 0.0657], ["C", 0.5, 0.6667, 0.0657], ["C", 0.5, 0.1667, 0.0657], ["C", 0.6667, 0.5, 0.0657], ["C", 0.8333, 0.8333, 0.0657], ["C", 0.6667, 1.0, 0.0657], ["C", 0.8333, 0.3333, 0.0657], ["C", 0.0, 0.6667, 0.0657], ["C", 0.0, 0.1667, 0.0657], ["Si", 0.1667, 0.5, 0.1053], ["Si", 0.3333, 0.8333, 0.1053], ["Si", 0.1667, 1.0, 0.1053], ["Si", 0.3333, 0.3333, 0.1053], ["Si", 0.5, 0.6667, 0.1053], ["Si", 0.5, 0.1667, 0.1053], ["Si", 0.6667, 0.5, 0.1053], ["Si", 0.8333, 0.8333, 0.1053], ["Si", 0.6667, 1.0, 0.1053], ["Si", 0.8333, 0.3333, 0.1053], ["Si", 0.0, 0.6667, 0.1053], ["Si", 0.0, 0.1667, 0.1053], ["C", 0.1667, 0.6667, 0.1184], ["C", 0.3333, 0.0, 0.1184], ["C", 0.1667, 0.1667, 0.1184], ["C", 0.3333, 0.5, 0.1184], ["C", 0.5, 0.8333, 0.1184], ["C", 0.5, 0.3333, 0.1184], ["C", 0.6667, 0.6667, 0.1184], ["C", 0.8333, 0.0, 0.1184], ["C", 0.6667, 0.1667, 0.1184], ["C", 0.8333, 0.5, 0.1184], ["C", 0.0, 0.8333, 0.1184], ["C", 0.0, 0.3333, 0.1184], ["Si", 0.1667, 0.6667, 0.1579], ["Si", 0.3333, 0.0, 0.1579], ["Si", 0.1667, 0.1667, 0.1579], ["Si", 0.3333, 0.5, 0.1579], ["Si", 0.5, 0.8333, 0.1579], ["Si", 0.5, 0.3333, 0.1579], ["Si", 0.6667, 0.6667, 0.1579], ["Si", 0.8333, 0.0, 0.1579], ["Si", 0.6667, 0.1667, 0.1579], ["Si", 0.8333, 0.5, 0.1579], ["Si", 0.0, 0.8333, 0.1579], ["Si", 0.0, 0.3333, 0.1579], ["C", 1.0, 0.5, 0.1709], ["C", 0.1667, 0.8333, 0.1709], ["C", 0.0, 0.0, 0.1709], ["C", 0.1667, 0.3333, 0.1709], ["C", 0.3333, 0.6667, 0.1709], ["C", 0.3333, 0.1667, 0.1709], ["C", 0.5, 0.5, 0.1709], ["C", 0.6667, 0.8333, 0.1709], ["C", 0.5, 1.0, 0.1709], ["C", 0.6667, 0.3333, 0.1709], ["C", 0.8333, 0.6667, 0.1709], ["C", 0.8333, 0.1667, 0.1709], ["Si", 1.0, 0.5, 0.2105], ["Si", 0.1667, 0.8333, 0.2105], ["Si", 0.0, 0.0, 0.2105], ["Si", 0.1667, 0.3333, 0.2105], ["Si", 0.3333, 0.6667, 0.2105], ["Si", 0.3333, 0.1667, 0.2105], ["Si", 0.5, 0.5, 0.2105], ["Si", 0.6667, 0.8333, 0.2105], ["Si", 0.5, 1.0, 0.2105], ["Si", 0.6667, 0.3333, 0.2105], ["Si", 0.8333, 0.6667, 0.2105], ["Si", 0.8333, 0.1667, 0.2105], ["C", 0.1667, 0.6667, 0.2237], ["C", 0.3333, 0.0, 0.2237], ["C", 0.1667, 0.1667, 0.2237], ["C", 0.3333, 0.5, 0.2237], ["C", 0.5, 0.8333, 0.2237], ["C", 0.5, 0.3333, 0.2237], ["C", 0.6667, 0.6667, 0.2237], ["C", 0.8333, 0.0, 0.2237], ["C", 0.6667, 0.1667, 0.2237], ["C", 0.8333, 0.5, 0.2237], ["C", 0.0, 0.8333, 0.2237], ["C", 0.0, 0.3333, 0.2237], ["H", 0.1667, 0.6667, 0.2461], ["H", 0.3333, 0.0, 0.2461], ["H", 0.1667, 0.1667, 0.2461], ["H", 0.3333, 0.5, 0.2461], ["H", 0.5, 0.8333, 0.2461], ["H", 0.5, 0.3333, 0.2461], ["H", 0.6667, 0.6667, 0.2461], ["H", 0.8333, 0.0, 0.2461], ["H", 0.6667, 0.1667, 0.2461], ["H", 0.8333, 0.5, 0.2461], ["H", 0.0, 0.8333, 0.2461], ["H", 0.0, 0.3333, 0.2461], ["O", 0.5104, 0.5008, 0.9666], ["Ge", 0.5353, 0.7915, 0.9436], ["O", 0.4674, 0.5386, 0.6561], ["O", 0.9121, 0.3402, 0.7637], ["O", 0.4947, 0.5039, 0.6052], ["O", 0.3921, 0.2418, 0.8734], ["O", 0.2463, 0.6917, 0.8317], ["O", 0.674, 0.8302, 0.9675], ["O", 0.5523, 0.2733, 0.8169], ["O", 0.0889, 0.8497, 0.8235], ["O", 0.6495, 0.0993, 0.7966], ["O", 0.6602, 0.4761, 0.9163], ["Ge", 0.0184, 0.93, 0.6911], ["Ge", 0.8502, 0.432, 0.9427], ["O", 0.5464, 0.6733, 0.9192], ["O", 0.1385, 0.1302, 0.9171], ["O", 0.1673, 0.7861, 0.8781], ["O", 0.9613, 0.553, 0.915], ["Ga", 0.9241, 0.0498, 0.6355], ["Ge", 0.2649, 0.3258, 0.7352], ["O", 0.3765, 0.0465, 0.776], ["Ge", 0.9492, 0.1505, 0.7268], ["O", 0.6514, 0.3143, 0.6078], ["Ge", 0.4439, 0.148, 0.7446], ["O", 0.5008, 0.0033, 0.9676], ["O", 0.7754, 0.0615, 0.7473], ["Ge", 0.2228, 0.8355, 0.8431], ["Ge", 0.1612, 0.2763, 0.8282], ["Ga", 0.302, 0.6979, 0.6716], ["O", 0.0943, 0.1941, 0.7492], ["Ge", 0.1164, 0.3569, 0.6807], ["O", 0.3305, 0.3045, 0.8194], ["Ge", 0.4754, 0.3374, 0.8418], ["O", 0.2034, 0.0464, 0.6968], ["O", 0.3406, 0.6552, 0.6075], ["O", 0.6414, 0.532, 0.7073], ["O", 0.3529, 0.648, 0.7045], ["O", 0.9819, 0.8314, 0.9166], ["O", 0.979, 0.9719, 0.6067], ["Ge", 0.0004, 0.3468, 0.6252], ["O", 0.848, 0.6778, 0.9663], ["O", 0.9819, 0.6712, 0.6528], ["O", 0.4812, 0.7792, 0.6523], ["O", 0.1025, 0.0113, 0.8674], ["Ga", 0.6048, 0.2923, 0.9029], ["O", 0.8773, 0.363, 0.6487], ["O", 0.6026, 0.9454, 0.9228], ["O", 0.9189, 0.0066, 0.7057], ["O", 0.4636, 0.1451, 0.6592], ["O", 0.1659, 0.512, 0.6612], ["Ge", 0.5324, 0.5131, 0.9307], ["Ge", 0.0129, 0.953, 0.8357], ["O", 0.7929, 0.1559, 0.9645], ["Ge", 0.3432, 0.0181, 0.6838], ["O", 0.2618, 0.8427, 0.6726], ["O", 0.1557, 0.2935, 0.8648], ["Ge", 0.4837, 0.0942, 0.8064], ["Ge", 0.6301, 0.1041, 0.9407], ["O", 0.9568, 0.7696, 0.7098], ["O", 0.1661, 0.8476, 0.6068], ["O", 0.3942, 0.279, 0.7428], ["Ge", 0.8562, 0.5104, 0.6372], ["Ge", 0.7437, 0.6501, 0.8426], ["O", 0.9845, 0.4897, 0.6057], ["Ge", 0.0986, 0.5308, 0.8205], ["O", 0.6932, 0.3578, 0.9658], ["Ge", 0.4915, 0.1613, 0.6229], ["O", 0.8454, 0.6532, 0.6075], ["Ge", 0.7913, 0.6595, 0.7265], ["Ge", 0.7369, 0.1925, 0.766], ["O", 0.0037, 0.9423, 0.6552], ["Ge", 0.6272, 0.5635, 0.671], ["Ge", 0.9972, 0.8377, 0.9529], ["O", 0.731, 0.7679, 0.7446], ["O", 0.9774, 0.3005, 0.707], ["O", 0.8718, 0.1754, 0.607], ["O", 0.1384, 0.4015, 0.8091], ["O", 0.3925, 0.9873, 0.8355], ["O", 0.3241, 0.1732, 0.9657], ["O", 0.8442, 0.5696, 0.7507], ["O", 0.7707, 0.2798, 0.9201], ["O", 0.5, 0.0148, 0.6078], ["O", 0.1509, 0.8357, 0.9653], ["Ge", 0.9789, 0.5317, 0.7605], ["O", 0.5608, 0.5304, 0.849], ["O", 0.2478, 0.3353, 0.6989], ["Ge", 0.4845, 0.6439, 0.624], ["O", 0.161, 0.3193, 0.9653], ["O", 0.1454, 0.6252, 0.7431], ["O", 0.0433, 0.2383, 0.6517], ["O", 0.4331, 0.0431, 0.7161], ["O", 0.3463, 0.1695, 0.6074], ["O", 0.7867, 0.5393, 0.8221], ["Ge", 0.8222, 0.4593, 0.8515], ["Ge", 0.3175, 0.6406, 0.7392], ["O", 0.1541, 0.3616, 0.6062], ["O", 0.3712, 0.6926, 0.9635], ["O", 0.8206, 0.8334, 0.8371], ["O", 0.0031, 0.993, 0.9665], ["O", 0.9947, 0.4919, 0.9657], ["O", 0.9727, 0.4427, 0.8482], ["O", 0.6459, 0.799, 0.6085], ["O", 0.3158, 0.4872, 0.7532], ["O", 0.862, 0.6321, 0.8701], ["O", 0.7301, 0.7565, 0.6723], ["Ga", 0.0103, 0.814, 0.6275], ["O", 0.0224, 0.5859, 0.795], ["Ge", 0.639, 0.8595, 0.7362], ["Ge", 0.2421, 0.2452, 0.9447], ["Ge", 0.0048, 0.7086, 0.897], ["O", 0.766, 0.0236, 0.6538], ["O", 0.031, 0.1004, 0.8166], ["O", 0.6152, 0.9087, 0.7034], ["O", 0.4977, 0.1302, 0.9214], ["Ge", 0.2082, 0.1841, 0.8837], ["O", 0.6335, 0.2499, 0.7488], ["Ge", 0.6501, 0.8667, 0.6698], ["O", 0.361, 0.3726, 0.9201], ["O", 0.4758, 0.7923, 0.7549], ["O", 0.6879, 0.463, 0.6535], ["O", 0.6635, 0.3275, 0.8657]]}, "definitions": "The barrier for holes is the channel's valence edge less the insulator's, and that for electrons is the insulator's conduction edge less the channel's. By our own rule, the glass's valence edge passes over one filled level for every 20 anions, which in oxides usually puts it 0.2 to 0.7 eV under the highest, and with nitrogen can put it further. Its conduction edge passes over up to as many empty levels that are spread over fewer than ten atoms.", "run_times": ["r²SCAN and HSE06 on the channel's crystal (8 atoms): 8 s on 16 vCPUs (Intel Xeon).", "melt, quench and vibrations of the glass with PET-MAD, 6 runs (115 atoms): 2,161 to 2,364 s each on 4 vCPUs (AMD EPYC).", "r²SCAN relaxation of the glass in the DFT code, 6 runs (115 atoms): 174 to 769 s each on 16 vCPUs (AMD EPYC, Intel Xeon).", "levels of the glass in the DFT code, once with HSE06 and twice with dielectric-dependent PBE0, 6 runs (115 atoms): 509 to 985 s each on 16 vCPUs (AMD EPYC, Intel Xeon).", "melt and quench of the insulator on the channel with PET-MAD, 10 runs (289 atoms): 1,034 to 2,108 s each on 16 vCPUs (AMD EPYC, Intel Xeon).", "r²SCAN relaxation of the stack in the DFT code, 10 runs (385 atoms): 196 to 466 s each on 16 vCPUs (AMD EPYC, Intel Xeon)."]}